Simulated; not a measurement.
{"formula": "Y4NiRh2", "space_group": "R-3m", "property": "electric field gradients and quadrupole couplings", "method": {"name": "r²SCAN", "program": "dft", "known_error": "In our tests on 74 crystals, 83 quadrupole couplings of various elements lay typically 10% from the measured ones, and within 25% four times in five, though small ones can be far off."}, "caution": "Some of these results are doubtful; see the notes after them.", "values": {"sites": null}, "structure": {"cell": {"a": 4.781, "c": 23.667}, "sites": [["Y", "6c", 0, 0, 0.1247], ["Y", "6c", 0, 0, 0.3754], ["Ni", "3a", 0, 0, 0], ["Rh", "6c", 0, 0, 0.2516]], "relaxed_in": "r²SCAN", "starting_structure": "a calculated one from the Alexandria database"}, "ground_state": {"method": "r²SCAN", "program": "dft", "energy_above_hull_meV_per_atom": 39, "magnetic_order": "none"}, "notes_on_the_results": {"notes": ["The gradients are for atoms at rest. Vzz is the tensor's principal value of largest size, in 10²¹ V/m², and η its asymmetry. C_Q is the size of eQVzz/h, for ⁶¹Ni, which has spin 3/2 and Q = +162 mb (Stone, IAEA, INDC(NDS)-0833, 2021). A site's number counts its element's sites in the structure's order. None is given as a value, since a gradient at Ni didn't settle.", "The gradient at Ni didn't settle, since its Vzz of about +0.13 changes by 0.06 on a coarser mesh of k-points.", "Vzz at other sites: Y1 −4.18, Y2 +4.00, Rh −1.89.", "At another element's site that isn't called unsure, a coarser mesh of k-points may change the gradient by up to a quarter, or by 0.04 × 10²¹ V/m² where it is small."]}, "run_times": {"this_property": ["r²SCAN single point with electric field gradients (7 atoms, 2,916 k-points): 16 s on 16 vCPUs (AMD EPYC).", "r²SCAN single point with electric field gradients (7 atoms, 1,323 k-points): 22 s on 4 vCPUs (AMD EPYC).", "Together these used 5.7 vCPU-minutes."]}}